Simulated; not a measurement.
{"property": "segregation of a dopant, solute or vacancy to a planar fault", "host": "Al", "host_structure": "fcc", "fault": "coherent twin boundary on (1 1 1)", "guest": "In on a site of Al", "series": ["Guests on sites of Al at the coherent twin boundary on (1 1 1) in fcc Al"], "definition": "A segregation energy is that of the cell with the guest at a site, less that with it at the reference, 9.2 Å from the fault's middle. A negative one means that the fault binds the guest.", "method": "r²SCAN in VASP 6.6.1, with plane waves and PAW, in a fixed periodic cell of 192 sites, in which the faults lie 18 Å apart and the guest 9.8 Å from its images. The learned potential PET-MAD, which knows no charge, relaxed 15 starts, with the guest or its neighbours pushed off each site. r²SCAN relaxed every atom, from each ideal site, with no shake to break a start's symmetry. It took the PAW files Al and In_d, and our own optimiser moved the atoms. Any Bader charges are critic2's, on VASP's grid, and any moments are within the PAW spheres. The plane waves had a cutoff of 350 eV, with Gaussian smearing of 0.2 eV, and energies are taken to zero width. It was relaxed on 4×4×1 k-points, and its energy is on 10×10×2. Each final structure was run with and without spin, on the coarser mesh, and the lower state kept. PBEsol and RPBE repeated the main sites as single points on r²SCAN's structures, at 350 and 350 eV. The structures were scaled by 1.007 for PBEsol and 1.018 for RPBE, which brings the pure host to that functional's own volume. There is no spin–orbit coupling, and no vibration or temperature. Neighbours are listed out to 3.44 Å, or to 1.22 times the nearest one's distance if that is more. The clean fault's and the perfect crystal's values are from smaller cells, with their own meshes and cutoffs.", "known_errors": "No segregation energy has been checked directly. The changes that they imply in an intrinsic fault's energy missed their check against four measured alloys of Cu and Ag, with 5 to 10% of solute: all fell, as measured, but the median error was 75% (8 mJ/m²), and the three of Cu fell too far. Wider or longer cells, or denser k-meshes, moved the energies of ten substitutional solutes in nonmagnetic elemental metals by 0.005 eV (5%) on average, and at most by 0.02. Larger cells weren't tried in compounds. A search with three times the starts and no symmetry changed one of 13 cases drawn at random, none of them an interstitial, by over 0.01 eV. That was Ni in TiN, by 0.06, which can leave its site in several directions. A metal's expansion is an estimate, corrected by the finer mesh's stress and a guessed stiffness, and can differ by 0.05 Å from its relaxed structure's. Any checks and tests that are quoted were made in another program, our DFT code, on like cells. On six nonmagnetic solutes in metals, the two programs' segregation energies differed on average by 0.005 eV (6%) in r²SCAN, and 0.006 (9%) in PBEsol and RPBE.", "segregation_energy_on_the_site_nearest_the_fault's_middle_eV": {"r2SCAN": -0.049, "PBEsol": -0.051, "RPBE": -0.053}, "agreement": "The methods agree on the sign. They span 0.004, or 8% of their mean size.", "sites": [{"height_ang": 0.0, "segregation_energy_eV": {"r2SCAN": -0.049, "PBEsol": -0.051, "RPBE": -0.053}, "r2SCAN": {"without_the_guest": {"stacking": "hexagonal", "neighbours_ang": "6 Al at 2.821, 6 Al at 2.838"}, "neighbours_ang": "6 Al at 2.885, 6 Al at 2.918", "move_off_the_site_ang": 0.0, "bader_charge_e": -0.8, "segregation_on_the_coarser_mesh_eV": -0.06}}, {"height_ang": -2.32, "segregation_energy_eV": {"r2SCAN": 0.001, "PBEsol": -0.004, "RPBE": -0.009}, "r2SCAN": {"without_the_guest": {"stacking": "cubic", "neighbours_ang": "9 Al at 2.820, 3 Al at 2.838"}, "neighbours_ang": "6 Al at 2.884, 3 Al at 2.897, 3 Al at 2.923", "move_off_the_site_ang": 0.01, "bader_charge_e": -0.7, "segregation_on_the_coarser_mesh_eV": -0.012}}, {"height_ang": -4.62, "segregation_energy_eV": {"r2SCAN": -0.006}, "r2SCAN": {"without_the_guest": {"stacking": "cubic", "neighbours_ang": "9 Al at 2.820, 3 Al at 2.824"}, "neighbours_ang": "6 Al at 2.883, 6 Al at 2.905", "move_off_the_site_ang": 0.0, "bader_charge_e": -0.8, "segregation_on_the_coarser_mesh_eV": -0.019}}, {"height_ang": -6.93, "segregation_energy_eV": {"r2SCAN": -0.007}, "r2SCAN": {"without_the_guest": {"stacking": "cubic", "neighbours_ang": "12 Al at 2.822"}, "neighbours_ang": "6 Al at 2.884, 6 Al at 2.904", "move_off_the_site_ang": 0.0, "bader_charge_e": -0.8, "segregation_on_the_coarser_mesh_eV": -0.009}}, {"height_ang": -9.24, "role": "the reference", "stands_at_eV": 0.0, "r2SCAN": {"without_the_guest": {"stacking": "cubic", "neighbours_ang": "12 Al at 2.821"}, "neighbours_ang": "6 Al at 2.884, 6 Al at 2.904", "move_off_the_site_ang": 0.0, "bader_charge_e": -0.8}}], "change_in_the_fault's_energy_for_each_percent_of_those_sites_mJ_per_m2": {"about": "It's an estimate for dilute guests spread at random, with no segregation. One part sums the energies on the 5 atomic planes of Al nearest the fault, and is uncertain by about 0.8, from the reference alone. The other is from the clean fault's energies in our DFT code under biaxial strains of ±2%, as each per cent changes the lattice by +0.2%, taken as alike along all axes.", "r2SCAN": -1.2, "its_parts": {"from_the_sites": -1.4, "from_the_lattice": 0.1}}, "relaxation_volume_at_the_reference_from_the_cell's_pressure_r2SCAN_ang3": 9.6, "clean_fault_r2SCAN": {"energy_mJ_per_m2": 64.7, "expansion_along_the_normal_ang": 0.02, "volume_for_each_site_ang3": 15.91}, "perfect_crystal_r2SCAN": {"space_group": "Fm-3m (225)", "unstrained_cell_to_which_the_indices_refer": {"a_ang": 3.989, "b_ang": 3.989, "c_ang": 3.989, "alpha": 90.0, "beta": 90.0, "gamma": 90.0}, "bulk_modulus_at_fixed_shape_and_sites_GPa": 93}, "structures_r2SCAN": {"about": "The atoms are those nearest the guest, in Å from it, with z along the fault's normal.", "cell_ang": [[8.462, -4.885, 0.0], [0.0, 9.771, 0.0], [0.0, 0.0, 36.941]], "at_a_height_of_0.0_ang": ["In 0.000 0.000 0.000", "Al 1.450 2.495 0.000", "Al 2.885 0.008 0.000", "Al -1.436 -2.503 0.000", "Al 1.436 -2.503 0.000", "Al -2.885 0.008 0.000", "Al -1.450 2.495 0.000", "Al -1.443 0.833 -2.396", "Al -1.443 0.833 2.396", "Al 0.000 -1.666 -2.396", "Al 0.000 -1.666 2.396", "Al 1.443 0.833 -2.396", "Al 1.443 0.833 2.396", "Al -2.810 -1.623 -2.332", "Al -2.810 -1.623 2.332", "Al 2.810 -1.623 -2.332", "Al 2.810 -1.623 2.332", "Al 0.000 3.245 -2.332", "Al 0.000 3.245 2.332", "Al -4.226 -2.440 0.000", "Al 0.000 4.880 0.000", "Al 4.226 -2.440 0.000", "Al -2.833 3.262 -2.341", "Al -2.833 3.262 2.341", "Al 1.408 -4.084 -2.341", "Al 1.408 -4.084 2.341", "Al -1.412 -0.815 -4.659", "Al -1.412 -0.815 4.659", "Al 0.000 1.630 -4.659", "Al 0.000 1.630 4.659"], "at_the_reference": ["In 0.000 0.000 0.000", "Al 1.442 2.497 0.000", "Al 2.884 0.000 0.000", "Al -1.442 -2.497 0.000", "Al 1.442 -2.497 0.000", "Al -2.884 0.000 0.000", "Al -1.442 2.497 0.000", "Al 1.444 0.834 -2.377", "Al -1.444 -0.834 2.377", "Al 1.444 -0.834 2.377", "Al 0.000 -1.668 -2.377", "Al 0.000 1.668 2.377", "Al -1.444 0.834 -2.377", "Al 2.813 1.624 2.315", "Al -2.813 -1.624 -2.315", "Al 0.000 -3.249 2.315", "Al 2.813 -1.624 -2.315", "Al -2.813 1.624 2.315", "Al 0.000 3.249 -2.315", "Al 0.000 -4.885 0.000", "Al -4.231 2.443 0.000", "Al 2.832 -3.262 2.322", "Al 1.409 -4.084 -2.322", "Al -1.409 4.084 2.322", "Al -2.832 3.262 -2.322", "Al 1.412 0.815 4.646", "Al -1.412 -0.815 -4.646", "Al 0.000 -1.630 4.646", "Al 1.412 -0.815 -4.646", "Al -1.412 0.815 4.646"]}, "run_times": ["r²SCAN relaxation of the perfect crystal, in VASP (1 atoms): 258 s on 16 vCPUs (AMD EPYC).", "r²SCAN relaxation of a fault, with single points of it and of the perfect crystal, in VASP (16 atoms): 1,008 s on 32 vCPUs (AMD EPYC).", "a search of a guest's sites and forms on the learned potential PET-MAD (192 atoms): 47 s on 16 vCPUs (Intel Xeon).", "r²SCAN runs of the wide cell without a guest, in VASP, 2 runs (192 atoms): 2,374 to 6,340 s each on 32 vCPUs (AMD EPYC).", "r²SCAN relaxation and single point of a guest at one site, in VASP, 5 runs (192 atoms): 4,129 to 7,489 s each on 32 vCPUs (AMD EPYC, Intel Xeon).", "PBEsol search for the perfect crystal's volume, in VASP (1 atoms): 50 s on 16 vCPUs (AMD EPYC).", "PBEsol single points on r²SCAN's structures, in VASP, 3 runs (192 atoms): 2,512 to 4,286 s each on 32 vCPUs (AMD EPYC, Intel Xeon).", "RPBE search for the perfect crystal's volume, in VASP (1 atoms): 55 s on 16 vCPUs (AMD EPYC).", "RPBE single points on r²SCAN's structures, in VASP, 3 runs (192 atoms): 3,130 to 4,780 s each on 32 vCPUs (AMD EPYC, Intel Xeon)."]}